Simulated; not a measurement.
{"formula": "Ti2TaAg", "space_group": "P4/mmm", "property": "electric field gradients and quadrupole couplings", "method": {"name": "r²SCAN", "program": "dft", "known_error": "In our tests on 74 crystals, 83 quadrupole couplings of various elements lay typically 10% from the measured ones, and within 25% four times in five, though small ones can be far off."}, "notes": ["The gradients are for atoms at rest. Vzz is the tensor's principal value of largest size. A coupling is the size of eQVzz/h, for the isotope's tabulated quadrupole moment Q (Stone, IAEA, INDC(NDS)-0833, 2021).", "Spin–orbit coupling is left out, which can move the gradients at and beside Ta. In our tests it moved some heavy elements' by next to nothing, and Bi's in Bi₂Se₃ by over half."], "caution": "Some of these results are doubtful; see the notes after them.", "values": {"sites": {"Ti": {"Vzz_1e21_V_per_m2": 0.25, "asymmetry": 0.0, "Vzz_axis": "along c", "isotope": "49Ti", "quadrupole_coupling_size_MHz": 1.52, "highest_NQR_line_MHz": 0.326}, "Ta": {"Vzz_1e21_V_per_m2": -3.23, "asymmetry": 0.0, "isotope": "181Ta", "quadrupole_coupling_size_MHz": 248, "highest_NQR_line_MHz": 53.1}, "Ag": {"Vzz_1e21_V_per_m2": -5.67, "asymmetry": 0.0}}}, "structure": {"cell": {"a": 2.921, "c": 8.188}, "sites": [["Ti", "2g", 0, 0, 0.2482], ["Ta", "1c", 0.5, 0.5, 0], ["Ag", "1d", 0.5, 0.5, 0.5]], "relaxed_in": "r²SCAN", "starting_structure": "a calculated one from the Alexandria database"}, "ground_state": {"method": "r²SCAN", "program": "dft", "energy_above_hull_meV_per_atom": 66, "magnetic_order": "none"}, "notes_on_the_results": {"notes": ["At Ta and Ag, a coarser mesh of k-points may change the gradient by up to a quarter, or by 0.04 × 10²¹ V/m² where it is small.", "The remaining notes are on the crystal's structure and ground state.", "The crystal's relaxation moved far from the starting structure.", "The crystal's relaxation began in space group Cmmm with 4 atoms in the primitive cell, and ended within 0.03 Å of the higher symmetry of space group P4/mmm."]}, "run_times": {"this_property": ["r²SCAN single point with electric field gradients, 2 runs (4 atoms): 9 s (5,488 k-points) and 35 s (14,112 k-points) on 16 vCPUs."]}}